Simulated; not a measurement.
{"material": "CuAl on Ge(001)", "family": "metallic compounds on silicon and germanium", "design": {"semiconductor": "Ge", "face": "(001)", "contact": "CuAl"}, "name": "CuAl on Ge(001)", "semiconductor": "Ge", "semiconductor_face": "(001)", "contact": "CuAl", "contact_structure": "relaxed from COD 9017528", "contact_space_group": "C2/m", "spin": "none, so any magnetic order is left out", "terminating_element": null, "segregated_element": null, "method": "Periodic cells of alternating semiconductor and contact, each with two interfaces and its own orientation of the contact, which takes the strain. The learned potential PET-MAD chose each cell's endings and arrangement. Our DFT code then relaxed all but the semiconductor's middle in r²SCAN (PAW, 480 eV). A barrier joins r²SCAN's Fermi level to the bulk's HSE06 band edges through the electrostatic potential in that middle, with spin–orbit coupling in the valence edge. It and the interface energy are means of the cell's two interfaces. The interface energy is against the bulk semiconductor and the strained contact, whose strain energy is the learned potential's, at the chemical potentials given, which are in the middle of any range that is left free, and against the pure element for any added atoms. That with no reservoir has each cell at the potentials that favour it least, of those that the two crystals allow. A relaxation has settled once its forces are under 0.12 eV/Å and the next step promises under 0.03 eV, or once they are under 0.35 eV/Å and two steps have gained under 0.03 eV.", "check_against_measurements": {"summary": "This method failed its comparison with measurements on such contacts. Against published barriers of 12 compound contacts on Si and Ge, half of them sputtered nitrides and most with one reading, it was 0.30 eV off (root mean square). The difference between two contacts was 0.36 eV off, which is worse than the 0.26 eV of predicting none, and had the right sign in only 7 of 18 pairs that differ by 0.2 eV or more. Three of the nitrides, including the worst miss, had an amorphous layer at the interface, which the calculation lacks, but it fails without them too. SiGe and interface energies are unchecked. So these values are this method's, and aren't known to be a real contact's.", "properties": {}}, "known_limit": "In the comparison with measurements, six of the seven contacts on Ge whose electron barriers were calculated under 0.35 eV measure 0.49 to 0.60 eV. So a low calculated electron barrier on Ge, or a high one for holes, is probably not a real contact's.", "notes": ["every interface is clean and at 0 K; the search lets the outer 3 to 4 Å of each crystal mix, which for a reactive metal can take up most or all of the contact, as that may be only 11 Å thick", "the search is short and can miss the lowest arrangement, and the barriers have no image lowering or band bending", "the k-mesh is shifted to leave out the zone's centre, so states at a band's very edge aren't sampled; a negative barrier means that the Fermi level lies in the band, and its size is rough", "VASP supplied the band edges' small steps from the k-mesh to the true extrema, and the spin–orbit shift"], "electron_barrier_eV": 0.48, "hole_barrier_eV": 0.17, "hse06_band_gap_eV": 0.65, "interface_energy_J_per_m2": 1.03, "interface_energy_with_no_reservoir_J_per_m2": 1.12, "values_are": "means over the cells", "cells_without_a_result": 0, "barrier_standard_error_eV": 0.07, "barrier_standard_error_is": "from the 0.14 eV by which such a contact's cells usually scatter", "chemical_potentials_against_the_elements_eV": {"Ge": 0.0, "Cu": -0.24, "Al": -0.24}, "cells": [{"contact_face": "(20-1)", "contact_strains_percent": [0.5, -1.3], "area_angstrom2": 96.6, "formula": "Al48Cu44Ge96", "electron_barrier_eV": 0.46, "hole_barrier_eV": 0.19, "interface_energy_J_per_m2": 1.01, "k_mesh": [4, 2, 1], "largest_force_eV_per_angstrom": 0.073, "relaxation_settled": true, "thickest_mixed_layer_angstrom": 0.0, "contact_atoms": 92, "contact_atoms_over_3.6_angstrom_from_the_semiconductors": 60, "structure_from_the_learned_potential": {"lattice_angstrom": [[8.027, 0.0, 0.0], [0.0, 12.04, 0.0], [-0.017, -1.806, 36.144]], "species": ["Al", "Al", "Al", "Al", "Al", "Al", "Al", "Al", "Al", "Al", "Al", "Al", "Cu", "Cu", "Cu", "Cu", "Cu", "Cu", "Cu", "Cu", "Al", "Al", "Al", "Al", "Cu", "Cu", "Cu", "Cu", "Al", "Al", "Al", "Al", "Ge", "Ge", "Ge", "Ge", "Ge", "Ge", "Ge", "Ge", "Ge", "Ge", "Ge", "Ge", "Ge", "Ge", "Ge", "Ge", "Ge", "Ge", "Ge", "Ge", "Ge", "Ge", "Ge", "Ge", "Ge", "Ge", "Ge", "Ge", "Ge", "Ge", "Ge", "Ge", "Ge", "Ge", "Ge", "Ge", "Ge", "Ge", "Ge", "Ge", "Ge", "Ge", "Ge", "Ge", "Ge", "Ge", "Ge", "Ge", "Ge", "Ge", "Ge", "Ge", "Ge", "Ge", "Ge", "Ge", "Ge", "Ge", "Ge", "Ge", "Ge", "Ge", "Ge", "Ge", "Ge", "Ge", "Ge", "Ge", "Ge", "Ge", "Ge", "Ge", "Ge", "Ge", "Ge", "Ge", "Ge", "Ge", "Ge", "Ge", "Ge", "Ge", "Ge", "Ge", "Ge", "Ge", "Ge", "Ge", "Ge", "Ge", "Ge", "Ge", "Ge", "Ge", "Ge", "Ge", "Al", "Al", "Al", "Al", "Cu", "Cu", "Cu", "Cu", "Al", "Al", "Al", "Al", "Cu", "Cu", "Cu", "Cu", "Cu", "Cu", "Cu", "Cu", "Al", "Al", "Al", "Al", "Al", "Al", "Al", "Al", "Al", "Al", "Al", "Al", "Cu", "Cu", "Cu", "Cu", "Cu", "Cu", "Cu", "Cu", "Al", "Al", "Al", "Al", "Cu", "Cu", "Cu", "Cu", "Al", "Al", "Al", "Al", "Cu", "Cu", "Cu", "Cu", "Cu", "Cu", "Cu", "Cu"], "cartesian_positions_angstrom": [[6.033, 1.977, -16.251], [2.019, 1.977, -16.251], [8.04, 8.026, -16.197], [4.026, 8.026, -16.198], [2.022, 6.017, -16.059], [6.036, 6.017, -16.059], [4.029, 11.932, -15.877], [8.042, 11.932, -15.876], [4.026, 3.962, -15.761], [8.039, 3.962, -15.761], [2.019, 9.943, -15.711], [6.032, 9.943, -15.711], [4.029, 6.188, -14.591], [8.043, 6.188, -14.59], [8.043, 1.885, -14.567], [4.03, 1.885, -14.566], [6.032, 7.844, -14.466], [2.019, 7.844, -14.466], [6.036, 0.227, -14.431], [2.022, 0.227, -14.431], [6.038, 2.678, -13.384], [2.024, 2.678, -13.384], [2.025, 5.515, -13.26], [6.037, 5.515, -13.26], [2.017, 10.049, -13.21], [6.03, 10.049, -13.21], [4.032, 4.06, -13.023], [8.045, 4.06, -13.023], [8.036, 8.128, -12.957], [4.023, 8.127, -12.957], [4.028, 11.946, -12.935], [8.041, 11.947, -12.934], [4.023, 2.038, -11.523], [8.036, 2.039, -11.523], [8.037, 6.036, -11.455], [4.023, 6.035, -11.455], [4.028, 10.032, -11.387], [8.041, 10.033, -11.387], [2.017, 2.053, -10.016], [6.03, 2.053, -10.016], [2.016, 5.988, -9.956], [6.03, 5.988, -9.956], [6.034, 10.037, -9.94], [2.021, 10.037, -9.94], [6.027, 0.042, -8.558], [2.014, 0.042, -8.558], [6.028, 8.012, -8.529], [2.014, 8.012, -8.529], [6.027, 4.002, -8.52], [2.014, 4.002, -8.52], [8.032, 0.011, -7.124], [4.019, 0.011, -7.124], [4.02, 8.027, -7.107], [8.033, 8.027, -7.106], [8.033, 4.013, -7.1], [4.019, 4.013, -7.1], [4.015, 2.005, -5.679], [4.015, 6.024, -5.678], [4.015, 10.041, -5.687], [0.001, 2.005, -5.679], [0.001, 6.024, -5.678], [0.001, 10.041, -5.687], [6.02, 10.033, -4.257], [6.02, 2.007, -4.257], [6.02, 6.02, -4.257], [2.007, 10.033, -4.257], [2.007, 2.007, -4.257], [2.007, 6.02, -4.257], [6.02, 12.04, -2.838], [6.02, 4.013, -2.838], [6.02, 8.027, -2.838], [2.007, 12.04, -2.838], [2.007, 4.013, -2.838], [2.007, 8.027, -2.838], [0.0, 8.027, -1.419], [0.0, 0.0, -1.419], [0.0, 4.013, -1.419], [4.013, 8.027, -1.419], [4.013, 0.0, -1.419], [4.013, 4.013, -1.419], [0.0, 10.033, 0.0], [0.0, 2.007, 0.0], [0.0, 6.02, 0.0], [4.013, 10.033, 0.0], [4.013, 2.007, 0.0], [4.013, 6.02, 0.0], [2.007, 6.02, 1.419], [2.007, 10.033, 1.419], [2.007, 2.007, 1.419], [6.02, 6.02, 1.419], [6.02, 10.033, 1.419], [6.02, 2.007, 1.419], [2.007, 8.027, 2.838], [2.007, 12.04, 2.838], [2.007, 4.013, 2.838], [6.02, 8.027, 2.838], [6.02, 12.04, 2.838], [6.02, 4.013, 2.838], [4.013, 4.013, 4.257], [4.013, 8.027, 4.257], [4.013, 0.0, 4.257], [8.027, 4.013, 4.257], [8.027, 8.027, 4.257], [8.027, 0.0, 4.257], [4.01, 6.022, 5.681], [4.008, 10.037, 5.679], [4.008, 2.0, 5.696], [8.023, 6.022, 5.681], [8.021, 10.037, 5.679], [8.022, 2.0, 5.696], [6.013, 10.047, 7.097], [2.0, 10.047, 7.098], [2.002, 6.032, 7.104], [6.015, 6.032, 7.104], [6.014, 1.966, 7.131], [2.001, 1.965, 7.131], [2.002, 4.008, 8.514], [6.015, 4.008, 8.514], [2.005, 8.056, 8.524], [6.018, 8.056, 8.524], [6.014, 11.996, 8.592], [2.001, 11.996, 8.594], [4.008, 4.018, 9.96], [8.021, 4.016, 9.96], [4.01, 8.013, 10.02], [-0.003, 8.011, 10.02], [8.018, 12.008, 10.1], [4.006, 12.009, 10.1], [8.018, 2.1, 11.507], [4.006, 2.101, 11.508], [4.01, 5.927, 11.527], [-0.003, 5.925, 11.528], [-0.002, 9.98, 11.595], [4.011, 9.981, 11.596], [6.012, 3.998, 11.784], [1.998, 3.998, 11.783], [6.018, 8.52, 11.827], [2.005, 8.523, 11.829], [2.004, 11.355, 11.973], [6.018, 11.35, 11.982], [2.001, 1.776, 13.003], [6.015, 1.777, 13.004], [2.004, 6.202, 13.042], [6.017, 6.202, 13.042], [4.01, 0.121, 13.139], [-0.002, 0.121, 13.141], [-0.002, 7.856, 13.165], [4.011, 7.856, 13.167], [6.014, 4.098, 14.282], [2.002, 4.098, 14.282], [8.021, 10.081, 14.333], [4.008, 10.081, 14.333], [8.024, 2.115, 14.45], [4.01, 2.114, 14.45], [6.018, 8.029, 14.634], [2.004, 8.029, 14.634], [8.022, 6.018, 14.771], [4.009, 6.018, 14.771], [2.001, 0.028, 14.826], [6.015, 0.029, 14.828], [8.023, 3.93, 15.993], [4.009, 3.93, 15.993], [2.003, 9.955, 16.06], [6.016, 9.955, 16.061], [2.004, 2.303, 15.993], [6.017, 2.303, 15.993], [4.01, 8.328, 16.094], [8.024, 8.328, 16.095], [2.004, 4.67, 17.279], [6.017, 4.67, 17.279], [4.011, 10.683, 17.373], [8.024, 10.683, 17.373], [2.003, 0.099, 17.36], [6.016, 0.099, 17.36], [4.01, 6.119, 17.359], [8.023, 6.119, 17.359], [8.025, 1.557, 17.345], [4.012, 1.557, 17.345], [2.005, 7.569, 17.439], [6.018, 7.569, 17.438], [8.023, 3.912, 18.624], [4.01, 3.912, 18.624], [2.004, 9.936, 18.723], [6.017, 9.936, 18.723], [2.004, 2.284, 18.658], [6.018, 2.284, 18.658], [4.011, 8.308, 18.726], [8.024, 8.308, 18.726]]}, "structure_relaxed_in_r2scan": {"lattice_angstrom": [[8.027, 0.0, 0.0], [0.0, 12.04, 0.0], [-0.016, -1.823, 36.217]], "species": ["Al", "Al", "Al", "Al", "Al", "Al", "Al", "Al", "Al", "Al", "Al", "Al", "Cu", "Cu", "Cu", "Cu", "Cu", "Cu", "Cu", "Cu", "Al", "Al", "Al", "Al", "Cu", "Cu", "Cu", "Cu", "Al", "Al", "Al", "Al", "Ge", "Ge", "Ge", "Ge", "Ge", "Ge", "Ge", "Ge", "Ge", "Ge", "Ge", "Ge", "Ge", "Ge", "Ge", "Ge", "Ge", "Ge", "Ge", "Ge", "Ge", "Ge", "Ge", "Ge", "Ge", "Ge", "Ge", "Ge", "Ge", "Ge", "Ge", "Ge", "Ge", "Ge", "Ge", "Ge", "Ge", "Ge", "Ge", "Ge", "Ge", "Ge", "Ge", "Ge", "Ge", "Ge", "Ge", "Ge", "Ge", "Ge", "Ge", "Ge", "Ge", "Ge", "Ge", "Ge", "Ge", "Ge", "Ge", "Ge", "Ge", "Ge", "Ge", "Ge", "Ge", "Ge", "Ge", "Ge", "Ge", "Ge", "Ge", "Ge", "Ge", "Ge", "Ge", "Ge", "Ge", "Ge", "Ge", "Ge", "Ge", "Ge", "Ge", "Ge", "Ge", "Ge", "Ge", "Ge", "Ge", "Ge", "Ge", "Ge", "Ge", "Ge", "Ge", "Ge", "Al", "Al", "Al", "Al", "Cu", "Cu", "Cu", "Cu", "Al", "Al", "Al", "Al", "Cu", "Cu", "Cu", "Cu", "Cu", "Cu", "Cu", "Cu", "Al", "Al", "Al", "Al", "Al", "Al", "Al", "Al", "Al", "Al", "Al", "Al", "Cu", "Cu", "Cu", "Cu", "Cu", "Cu", "Cu", "Cu", "Al", "Al", "Al", "Al", "Cu", "Cu", "Cu", "Cu", "Al", "Al", "Al", "Al", "Cu", "Cu", "Cu", "Cu", "Cu", "Cu", "Cu", "Cu"], "cartesian_positions_angstrom": [[6.034, 1.974, -16.285], [2.021, 1.974, -16.285], [8.04, 8.024, -16.221], [4.027, 8.024, -16.221], [2.021, 6.03, -16.109], [6.034, 6.03, -16.109], [4.027, 11.94, -15.91], [8.04, 11.94, -15.91], [4.026, 3.967, -15.81], [8.04, 3.967, -15.81], [2.02, 9.944, -15.734], [6.033, 9.944, -15.734], [4.027, 6.162, -14.631], [8.041, 6.162, -14.63], [8.041, 1.907, -14.645], [4.028, 1.907, -14.645], [6.033, 7.833, -14.482], [2.019, 7.833, -14.482], [6.033, 0.231, -14.422], [2.02, 0.231, -14.422], [6.034, 2.628, -13.385], [2.021, 2.628, -13.385], [2.021, 5.486, -13.309], [6.034, 5.486, -13.309], [2.02, 10.042, -13.25], [6.033, 10.042, -13.25], [4.028, 4.031, -13.039], [8.041, 4.031, -13.039], [8.039, 8.049, -12.948], [4.026, 8.049, -12.947], [4.026, 12.04, -12.908], [8.039, 12.04, -12.908], [4.022, 2.048, -11.427], [8.036, 2.049, -11.427], [8.035, 6.006, -11.427], [4.022, 6.005, -11.427], [4.022, 10.029, -11.437], [8.036, 10.03, -11.437], [2.015, 2.066, -9.949], [6.028, 2.066, -9.949], [2.014, 5.976, -9.928], [6.028, 5.976, -9.928], [6.028, 10.04, -9.974], [2.015, 10.04, -9.974], [6.024, 0.021, -8.558], [2.011, 0.021, -8.558], [6.025, 8.023, -8.55], [2.011, 8.023, -8.55], [6.024, 4.015, -8.475], [2.011, 4.015, -8.475], [8.03, 0.005, -7.123], [4.017, 0.005, -7.123], [4.017, 8.031, -7.12], [8.031, 8.031, -7.12], [8.03, 4.014, -7.072], [4.017, 4.014, -7.072], [4.014, 1.998, -5.676], [4.014, 6.032, -5.678], [4.014, 10.037, -5.691], [0.001, 1.998, -5.676], [0.001, 6.032, -5.678], [0.001, 10.037, -5.691], [6.02, 10.033, -4.257], [6.02, 2.007, -4.257], [6.02, 6.02, -4.257], [2.007, 10.033, -4.257], [2.007, 2.007, -4.257], [2.007, 6.02, -4.257], [6.02, 12.04, -2.838], [6.02, 4.013, -2.838], [6.02, 8.027, -2.838], [2.007, 12.04, -2.838], [2.007, 4.013, -2.838], [2.007, 8.027, -2.838], [0.0, 8.027, -1.419], [0.0, 0.0, -1.419], [0.0, 4.013, -1.419], [4.013, 8.027, -1.419], [4.013, 0.0, -1.419], [4.013, 4.013, -1.419], [0.0, 10.033, 0.0], [0.0, 2.007, 0.0], [0.0, 6.02, 0.0], [4.013, 10.033, 0.0], [4.013, 2.007, 0.0], [4.013, 6.02, 0.0], [2.007, 6.02, 1.419], [2.007, 10.033, 1.419], [2.007, 2.007, 1.419], [6.02, 6.02, 1.419], [6.02, 10.033, 1.419], [6.02, 2.007, 1.419], [2.007, 8.027, 2.838], [2.007, 12.04, 2.838], [2.007, 4.013, 2.838], [6.02, 8.027, 2.838], [6.02, 12.04, 2.838], [6.02, 4.013, 2.838], [4.013, 4.013, 4.257], [4.013, 8.027, 4.257], [4.013, 0.0, 4.257], [8.027, 4.013, 4.257], [8.027, 8.027, 4.257], [8.027, 0.0, 4.257], [4.012, 6.02, 5.688], [4.012, 10.035, 5.657], [4.012, 2.003, 5.692], [8.025, 6.02, 5.688], [8.025, 10.035, 5.657], [8.025, 2.003, 5.692], [6.018, 10.032, 7.057], [2.005, 10.032, 7.057], [2.005, 6.022, 7.118], [6.018, 6.022, 7.118], [6.018, 1.988, 7.127], [2.005, 1.988, 7.127], [2.004, 4.007, 8.543], [6.017, 4.007, 8.543], [2.005, 8.066, 8.5], [6.019, 8.066, 8.5], [6.019, 11.984, 8.522], [2.006, 11.984, 8.523], [4.01, 4.018, 10.003], [8.024, 4.017, 10.003], [4.012, 8.036, 9.998], [-0.002, 8.035, 9.998], [8.025, 12.0, 9.999], [4.012, 12.001, 10.0], [8.023, 2.011, 11.476], [4.011, 2.012, 11.476], [4.011, 5.992, 11.516], [-0.002, 5.991, 11.516], [-0.003, 10.013, 11.604], [4.011, 10.014, 11.604], [6.016, 4.002, 11.812], [2.003, 4.003, 11.811], [6.017, 8.559, 11.873], [2.005, 8.56, 11.873], [2.004, 11.413, 11.953], [6.017, 11.412, 11.955], [2.004, 1.775, 12.986], [6.017, 1.774, 12.986], [2.005, 6.213, 13.045], [6.018, 6.213, 13.045], [4.01, 0.101, 13.205], [-0.003, 0.101, 13.205], [-0.002, 7.883, 13.192], [4.011, 7.884, 13.192], [6.017, 4.103, 14.294], [2.004, 4.103, 14.294], [8.024, 10.08, 14.367], [4.01, 10.08, 14.367], [8.024, 2.108, 14.469], [4.011, 2.107, 14.469], [6.018, 8.015, 14.669], [2.004, 8.015, 14.669], [8.024, 6.023, 14.781], [4.011, 6.023, 14.781], [2.003, 0.033, 14.845], [6.017, 0.033, 14.845], [8.024, 3.941, 15.997], [4.011, 3.941, 15.997], [2.004, 9.968, 16.051], [6.018, 9.968, 16.051], [2.004, 2.292, 16.002], [6.018, 2.292, 16.002], [4.011, 8.316, 16.128], [8.024, 8.316, 16.129], [2.004, 4.646, 17.293], [6.018, 4.646, 17.293], [4.011, 10.659, 17.41], [8.024, 10.659, 17.411], [2.004, 0.093, 17.387], [6.018, 0.093, 17.387], [4.011, 6.113, 17.387], [8.024, 6.113, 17.387], [8.024, 1.566, 17.362], [4.011, 1.566, 17.362], [2.005, 7.581, 17.48], [6.018, 7.581, 17.48], [8.024, 3.91, 18.644], [4.011, 3.91, 18.644], [2.004, 9.933, 18.77], [6.018, 9.933, 18.77], [2.004, 2.257, 18.721], [6.018, 2.257, 18.721], [4.011, 8.284, 18.777], [8.024, 8.284, 18.777]]}}, {"contact_face": "(001)", "contact_strains_percent": [0.5, -1.3], "area_angstrom2": 96.6, "formula": "Al56Cu52Ge96", "electron_barrier_eV": 0.43, "hole_barrier_eV": 0.22, "interface_energy_J_per_m2": 0.97, "k_mesh": [4, 2, 1], "largest_force_eV_per_angstrom": 0.053, "relaxation_settled": true, "thickest_mixed_layer_angstrom": 0.0, "contact_atoms": 108, "contact_atoms_over_3.6_angstrom_from_the_semiconductors": 80, "structure_from_the_learned_potential": {"lattice_angstrom": [[8.027, 0.0, 0.0], [0.0, 12.04, 0.0], [2.0, -0.123, 38.343]], "species": ["Cu", "Cu", "Cu", "Cu", "Al", "Al", "Al", "Al", "Al", "Al", "Al", "Al", "Cu", "Cu", "Cu", "Cu", "Al", "Al", "Al", "Al", "Al", "Al", "Al", "Al", "Cu", "Cu", "Cu", "Cu", "Ge", "Ge", "Ge", "Ge", "Ge", "Ge", "Ge", "Ge", "Ge", "Ge", "Ge", "Ge", "Ge", "Ge", "Ge", "Ge", "Ge", "Ge", "Ge", "Ge", "Ge", "Ge", "Ge", "Ge", "Ge", "Ge", "Ge", "Ge", "Ge", "Ge", "Ge", "Ge", "Ge", "Ge", "Ge", "Ge", "Ge", "Ge", "Ge", "Ge", "Ge", "Ge", "Ge", "Ge", "Ge", "Ge", "Ge", "Ge", "Ge", "Ge", "Ge", "Ge", "Ge", "Ge", "Ge", "Ge", "Ge", "Ge", "Ge", "Ge", "Ge", "Ge", "Ge", "Ge", "Ge", "Ge", "Ge", "Ge", "Ge", "Ge", "Ge", "Ge", "Ge", "Ge", "Ge", "Ge", "Ge", "Ge", "Ge", "Ge", "Ge", "Ge", "Ge", "Ge", "Ge", "Ge", "Ge", "Ge", "Ge", "Ge", "Ge", "Ge", "Ge", "Ge", "Ge", "Ge", "Cu", "Cu", "Cu", "Cu", "Al", "Al", "Al", "Al", "Al", "Al", "Al", "Al", "Cu", "Cu", "Cu", "Cu", "Al", "Al", "Al", "Al", "Al", "Al", "Al", "Al", "Cu", "Cu", "Cu", "Cu", "Cu", "Cu", "Cu", "Cu", "Al", "Al", "Al", "Al", "Cu", "Cu", "Cu", "Cu", "Cu", "Cu", "Cu", "Cu", "Al", "Al", "Al", "Al", "Al", "Al", "Al", "Al", "Cu", "Cu", "Cu", "Cu", "Al", "Al", "Al", "Al", "Al", "Al", "Al", "Al", "Cu", "Cu", "Cu", "Cu", "Cu", "Cu", "Cu", "Cu", "Al", "Al", "Al", "Al", "Cu", "Cu", "Cu", "Cu"], "cartesian_positions_angstrom": [[2.017, 9.997, -15.894], [6.03, 9.997, -15.894], [4.024, 4.039, -15.702], [8.037, 4.039, -15.702], [6.032, 2.551, -15.65], [2.018, 2.55, -15.649], [8.038, 8.533, -15.634], [4.025, 8.533, -15.634], [4.021, 11.526, -15.153], [8.035, 11.527, -15.153], [2.015, 5.526, -15.018], [6.029, 5.526, -15.018], [6.031, 8.02, -14.3], [2.018, 8.02, -14.3], [4.023, 1.98, -14.266], [8.036, 1.981, -14.266], [6.031, 0.943, -13.406], [2.017, 0.946, -13.402], [2.016, 10.29, -13.355], [6.029, 10.289, -13.354], [4.021, 4.322, -13.207], [8.034, 4.322, -13.207], [8.038, 7.964, -12.86], [4.024, 7.964, -12.86], [2.018, 6.081, -12.727], [6.032, 6.081, -12.727], [8.037, 11.864, -12.744], [4.024, 11.864, -12.744], [4.023, 2.118, -11.68], [8.036, 2.118, -11.681], [4.024, 9.966, -11.333], [8.037, 9.966, -11.333], [8.038, 5.993, -11.288], [4.024, 5.993, -11.289], [2.016, 2.031, -10.154], [6.03, 2.03, -10.153], [6.03, 10.032, -9.897], [2.016, 10.032, -9.897], [6.03, 6.016, -9.849], [2.017, 6.017, -9.849], [6.028, 0.065, -8.602], [2.014, 0.065, -8.602], [2.015, 3.937, -8.55], [6.028, 3.937, -8.55], [6.027, 8.053, -8.455], [2.014, 8.053, -8.455], [4.019, 0.04, -7.156], [8.033, 0.04, -7.156], [4.02, 3.989, -7.12], [8.033, 3.989, -7.12], [8.032, 8.025, -7.053], [4.019, 8.025, -7.053], [4.015, 2.004, -5.678], [4.014, 5.998, -5.676], [4.014, 10.069, -5.69], [0.001, 2.004, -5.678], [0.001, 5.998, -5.676], [0.001, 10.068, -5.69], [6.02, 10.033, -4.257], [6.02, 2.007, -4.257], [6.02, 6.02, -4.257], [2.007, 10.033, -4.257], [2.007, 2.007, -4.257], [2.007, 6.02, -4.257], [6.02, 12.04, -2.838], [6.02, 4.013, -2.838], [6.02, 8.027, -2.838], [2.007, 12.04, -2.838], [2.007, 4.013, -2.838], [2.007, 8.027, -2.838], [0.0, 8.027, -1.419], [0.0, 0.0, -1.419], [0.0, 4.013, -1.419], [4.013, 8.027, -1.419], [4.013, 0.0, -1.419], [4.013, 4.013, -1.419], [0.0, 10.033, 0.0], [0.0, 2.007, 0.0], [0.0, 6.02, 0.0], [4.013, 10.033, 0.0], [4.013, 2.007, 0.0], [4.013, 6.02, 0.0], [2.007, 6.02, 1.419], [2.007, 10.033, 1.419], [2.007, 2.007, 1.419], [6.02, 6.02, 1.419], [6.02, 10.033, 1.419], [6.02, 2.007, 1.419], [2.007, 8.027, 2.838], [2.007, 12.04, 2.838], [2.007, 4.013, 2.838], [6.02, 8.027, 2.838], [6.02, 12.04, 2.838], [6.02, 4.013, 2.838], [4.013, 4.013, 4.257], [4.013, 8.027, 4.257], [4.013, 0.0, 4.257], [8.027, 4.013, 4.257], [8.027, 8.027, 4.257], [8.027, 0.0, 4.257], [4.01, 6.024, 5.652], [4.008, 10.049, 5.691], [4.009, 1.982, 5.717], [8.023, 6.024, 5.652], [8.022, 10.049, 5.69], [8.022, 1.982, 5.717], [6.016, 5.992, 7.05], [2.002, 5.992, 7.05], [2.001, 10.107, 7.121], [6.014, 10.107, 7.121], [6.014, 1.944, 7.167], [2.001, 1.944, 7.167], [2.003, 8.036, 8.43], [6.017, 8.036, 8.43], [6.014, 4.006, 8.477], [2.0, 4.006, 8.477], [6.014, 12.016, 8.718], [2.001, 12.016, 8.719], [4.01, 8.062, 9.868], [-0.003, 8.062, 9.868], [8.019, 4.084, 9.91], [4.006, 4.084, 9.91], [8.019, 11.93, 10.251], [4.006, 11.93, 10.251], [6.017, 7.975, 11.307], [2.004, 7.975, 11.307], [0.001, 2.186, 11.324], [4.014, 2.186, 11.324], [4.011, 6.086, 11.436], [-0.002, 6.086, 11.436], [4.008, 9.726, 11.794], [-0.005, 9.726, 11.794], [2.008, 1.053, 11.966], [6.022, 1.054, 11.967], [2.004, 3.751, 11.95], [6.018, 3.751, 11.95], [4.015, 0.026, 12.845], [0.002, 0.026, 12.845], [2.005, 6.027, 12.879], [6.018, 6.027, 12.88], [6.017, 8.518, 13.601], [2.004, 8.518, 13.601], [0.0, 2.512, 13.731], [4.013, 2.512, 13.731], [0.0, 5.51, 14.209], [4.013, 5.51, 14.209], [2.009, 11.493, 14.221], [6.022, 11.493, 14.222], [0.001, 10.008, 14.285], [4.014, 10.008, 14.285], [2.007, 4.049, 14.479], [6.02, 4.049, 14.479], [2.007, 6.516, 15.363], [4.015, 0.456, 15.381], [6.02, 6.516, 15.363], [0.002, 0.456, 15.381], [2.008, 1.98, 15.65], [4.014, 8.006, 15.599], [6.021, 1.98, 15.65], [0.0, 8.006, 15.599], [2.008, 9.504, 15.891], [4.014, 3.497, 15.989], [6.021, 9.504, 15.891], [0.001, 3.497, 15.989], [2.009, 11.987, 16.895], [4.015, 5.987, 16.906], [6.022, 11.987, 16.895], [0.002, 5.987, 16.906], [2.009, 4.493, 17.149], [4.016, 10.48, 17.076], [6.022, 4.493, 17.149], [0.003, 10.479, 17.076], [2.006, 7.533, 17.614], [4.013, 1.506, 17.634], [6.02, 7.533, 17.614], [0.0, 1.506, 17.634], [4.015, 3.962, 18.498], [6.022, 9.961, 18.426], [0.002, 3.962, 18.498], [2.008, 9.961, 18.426], [4.014, 6.386, 19.311], [6.021, 0.374, 19.289], [0.001, 6.386, 19.311], [2.007, 0.374, 19.288], [4.016, 9.425, 19.772], [6.023, 3.439, 19.844], [0.003, 9.425, 19.772], [2.01, 3.439, 19.844], [4.016, 1.933, 20.028], [6.023, 7.936, 20.017], [0.003, 1.933, 20.028], [2.01, 7.936, 20.017], [4.017, 4.418, 21.031], [6.023, 10.423, 20.931], [0.004, 4.419, 21.031], [2.01, 10.423, 20.931], [4.016, 11.939, 21.268], [6.023, 5.914, 21.32], [0.003, 11.939, 21.269], [2.01, 5.914, 21.32], [4.017, 7.405, 21.559], [6.023, 1.424, 21.539], [0.004, 7.404, 21.559], [2.01, 1.424, 21.539]]}, "structure_relaxed_in_r2scan": {"lattice_angstrom": [[8.027, 0.0, 0.0], [0.0, 12.04, 0.0], [2.004, -0.137, 38.374]], "species": ["Cu", "Cu", "Cu", "Cu", "Al", "Al", "Al", "Al", "Al", "Al", "Al", "Al", "Cu", "Cu", "Cu", "Cu", "Al", "Al", "Al", "Al", "Al", "Al", "Al", "Al", "Cu", "Cu", "Cu", "Cu", "Ge", "Ge", "Ge", "Ge", "Ge", "Ge", "Ge", "Ge", "Ge", "Ge", "Ge", "Ge", "Ge", "Ge", "Ge", "Ge", "Ge", "Ge", "Ge", "Ge", "Ge", "Ge", "Ge", "Ge", "Ge", "Ge", "Ge", "Ge", "Ge", "Ge", "Ge", "Ge", "Ge", "Ge", "Ge", "Ge", "Ge", "Ge", "Ge", "Ge", "Ge", "Ge", "Ge", "Ge", "Ge", "Ge", "Ge", "Ge", "Ge", "Ge", "Ge", "Ge", "Ge", "Ge", "Ge", "Ge", "Ge", "Ge", "Ge", "Ge", "Ge", "Ge", "Ge", "Ge", "Ge", "Ge", "Ge", "Ge", "Ge", "Ge", "Ge", "Ge", "Ge", "Ge", "Ge", "Ge", "Ge", "Ge", "Ge", "Ge", "Ge", "Ge", "Ge", "Ge", "Ge", "Ge", "Ge", "Ge", "Ge", "Ge", "Ge", "Ge", "Ge", "Ge", "Ge", "Ge", "Cu", "Cu", "Cu", "Cu", "Al", "Al", "Al", "Al", "Al", "Al", "Al", "Al", "Cu", "Cu", "Cu", "Cu", "Al", "Al", "Al", "Al", "Al", "Al", "Al", "Al", "Cu", "Cu", "Cu", "Cu", "Cu", "Cu", "Cu", "Cu", "Al", "Al", "Al", "Al", "Cu", "Cu", "Cu", "Cu", "Cu", "Cu", "Cu", "Cu", "Al", "Al", "Al", "Al", "Al", "Al", "Al", "Al", "Cu", "Cu", "Cu", "Cu", "Al", "Al", "Al", "Al", "Al", "Al", "Al", "Al", "Cu", "Cu", "Cu", "Cu", "Cu", "Cu", "Cu", "Cu", "Al", "Al", "Al", "Al", "Cu", "Cu", "Cu", "Cu"], "cartesian_positions_angstrom": [[2.014, 10.0, -15.904], [6.027, 10.0, -15.903], [4.021, 4.052, -15.674], [8.034, 4.052, -15.674], [6.028, 2.561, -15.667], [2.014, 2.561, -15.666], [8.034, 8.556, -15.634], [4.021, 8.556, -15.634], [4.02, 11.524, -15.157], [8.034, 11.524, -15.157], [2.014, 5.526, -15.013], [6.027, 5.526, -15.013], [6.027, 7.999, -14.32], [2.014, 7.999, -14.32], [4.021, 1.987, -14.233], [8.034, 1.987, -14.233], [6.028, 0.858, -13.501], [2.014, 0.86, -13.497], [2.014, 10.257, -13.404], [6.028, 10.256, -13.403], [4.02, 4.329, -13.196], [8.034, 4.329, -13.196], [8.034, 7.954, -12.857], [4.02, 7.953, -12.857], [2.014, 6.094, -12.725], [6.027, 6.094, -12.725], [8.034, 11.848, -12.748], [4.021, 11.848, -12.748], [4.021, 2.099, -11.657], [8.034, 2.099, -11.657], [4.02, 9.939, -11.328], [8.033, 9.939, -11.328], [8.033, 5.98, -11.269], [4.02, 5.98, -11.269], [2.013, 2.039, -10.148], [6.026, 2.039, -10.148], [6.026, 10.032, -9.891], [2.013, 10.032, -9.891], [6.026, 6.015, -9.816], [2.013, 6.015, -9.816], [6.024, 0.067, -8.599], [2.011, 0.067, -8.599], [2.011, 3.934, -8.544], [6.024, 3.933, -8.544], [6.024, 8.057, -8.457], [2.011, 8.057, -8.457], [4.017, 0.042, -7.152], [8.03, 0.042, -7.152], [4.017, 3.983, -7.114], [8.03, 3.983, -7.114], [8.03, 8.026, -7.055], [4.017, 8.026, -7.055], [4.014, 1.999, -5.674], [4.014, 5.999, -5.68], [4.014, 10.068, -5.692], [0.001, 1.999, -5.674], [0.001, 5.999, -5.68], [0.001, 10.068, -5.691], [6.02, 10.033, -4.257], [6.02, 2.007, -4.257], [6.02, 6.02, -4.257], [2.007, 10.033, -4.257], [2.007, 2.007, -4.257], [2.007, 6.02, -4.257], [6.02, 12.04, -2.838], [6.02, 4.013, -2.838], [6.02, 8.027, -2.838], [2.007, 12.04, -2.838], [2.007, 4.013, -2.838], [2.007, 8.027, -2.838], [0.0, 8.027, -1.419], [0.0, 0.0, -1.419], [0.0, 4.013, -1.419], [4.013, 8.027, -1.419], [4.013, 0.0, -1.419], [4.013, 4.013, -1.419], [0.0, 10.033, 0.0], [0.0, 2.007, 0.0], [0.0, 6.02, 0.0], [4.013, 10.033, 0.0], [4.013, 2.007, 0.0], [4.013, 6.02, 0.0], [2.007, 6.02, 1.419], [2.007, 10.033, 1.419], [2.007, 2.007, 1.419], [6.02, 6.02, 1.419], [6.02, 10.033, 1.419], [6.02, 2.007, 1.419], [2.007, 8.027, 2.838], [2.007, 12.04, 2.838], [2.007, 4.013, 2.838], [6.02, 8.027, 2.838], [6.02, 12.04, 2.838], [6.02, 4.013, 2.838], [4.013, 4.013, 4.257], [4.013, 8.027, 4.257], [4.013, 0.0, 4.257], [8.027, 4.013, 4.257], [8.027, 8.027, 4.257], [8.027, 0.0, 4.257], [4.013, 6.024, 5.647], [4.013, 10.051, 5.687], [4.014, 1.98, 5.712], [8.027, 6.024, 5.647], [8.026, 10.051, 5.687], [8.027, 1.98, 5.712], [6.02, 5.988, 7.045], [2.007, 5.988, 7.045], [2.006, 10.111, 7.118], [6.02, 10.111, 7.118], [6.02, 1.945, 7.162], [2.007, 1.945, 7.162], [2.008, 8.033, 8.395], [6.021, 8.033, 8.395], [6.021, 4.008, 8.47], [2.008, 4.008, 8.47], [6.022, 12.012, 8.714], [2.008, 12.012, 8.714], [4.014, 8.067, 9.845], [0.001, 8.067, 9.845], [8.028, 4.108, 9.904], [4.014, 4.108, 9.904], [8.028, 11.948, 10.225], [4.015, 11.948, 10.225], [6.021, 7.952, 11.298], [2.007, 7.952, 11.298], [0.001, 2.198, 11.32], [4.014, 2.198, 11.32], [4.015, 6.093, 11.43], [0.002, 6.093, 11.43], [4.014, 9.718, 11.77], [0.0, 9.718, 11.77], [2.008, 1.137, 12.053], [6.021, 1.137, 12.054], [2.007, 3.784, 11.979], [6.02, 3.785, 11.979], [4.015, 0.019, 12.803], [0.002, 0.019, 12.803], [2.008, 6.046, 12.891], [6.022, 6.046, 12.891], [6.021, 8.52, 13.584], [2.008, 8.52, 13.584], [0.003, 2.519, 13.727], [4.016, 2.519, 13.727], [0.002, 5.49, 14.204], [4.015, 5.49, 14.204], [2.009, 11.488, 14.234], [6.022, 11.487, 14.234], [0.002, 9.997, 14.246], [4.015, 9.997, 14.246], [2.009, 4.047, 14.475], [6.022, 4.047, 14.475], [2.009, 6.503, 15.366], [4.016, 0.451, 15.361], [6.022, 6.503, 15.366], [0.003, 0.451, 15.361], [2.009, 1.98, 15.662], [4.016, 7.999, 15.61], [6.022, 1.98, 15.662], [0.002, 7.999, 15.61], [2.009, 9.489, 15.892], [4.016, 3.492, 16.023], [6.022, 9.488, 15.892], [0.002, 3.492, 16.023], [2.01, 11.988, 16.91], [4.016, 5.973, 16.935], [6.023, 11.988, 16.91], [0.003, 5.973, 16.935], [2.01, 4.484, 17.154], [4.016, 10.49, 17.051], [6.023, 4.484, 17.154], [0.003, 10.49, 17.051], [2.009, 7.512, 17.619], [4.016, 1.496, 17.64], [6.023, 7.512, 17.619], [0.002, 1.496, 17.64], [4.017, 3.962, 18.533], [6.023, 9.95, 18.408], [0.003, 3.962, 18.533], [2.01, 9.95, 18.408], [4.017, 6.4, 19.322], [6.024, 0.376, 19.301], [0.004, 6.4, 19.321], [2.011, 0.376, 19.301], [4.017, 9.428, 19.787], [6.024, 3.422, 19.889], [0.004, 9.428, 19.787], [2.01, 3.422, 19.889], [4.017, 1.924, 20.031], [6.024, 7.939, 20.005], [0.004, 1.924, 20.031], [2.01, 7.939, 20.005], [4.018, 4.423, 21.049], [6.024, 10.419, 20.919], [0.004, 4.424, 21.049], [2.011, 10.419, 20.919], [4.018, 11.93, 21.28], [6.024, 5.912, 21.332], [0.004, 11.93, 21.281], [2.011, 5.912, 21.332], [4.017, 7.408, 21.576], [6.024, 1.42, 21.58], [0.004, 7.408, 21.576], [2.011, 1.42, 21.58]]}}, {"contact_face": "(111)", "contact_strains_percent": [1.1, -0.5], "area_angstrom2": 96.6, "formula": "Al48Cu42Ge102", "electron_barrier_eV": 0.44, "hole_barrier_eV": 0.21, "interface_energy_J_per_m2": 1.1, "k_mesh": [4, 2, 1], "largest_force_eV_per_angstrom": 0.076, "relaxation_settled": true, "thickest_mixed_layer_angstrom": 0.0, "contact_atoms": 90, "contact_atoms_over_3.6_angstrom_from_the_semiconductors": 60, "structure_from_the_learned_potential": {"lattice_angstrom": [[-8.027, 0.0, 0.0], [-4.013, -12.04, 0.0], [-0.143, 4.017, 37.508]], "species": ["Al", "Al", "Cu", "Al", "Al", "Al", "Al", "Cu", "Al", "Al", "Cu", "Cu", "Cu", "Cu", "Cu", "Cu", "Cu", "Cu", "Al", "Al", "Al", "Al", "Cu", "Al", "Al", "Al", "Cu", "Al", "Al", "Ge", "Ge", "Ge", "Ge", "Ge", "Ge", "Ge", "Ge", "Ge", "Ge", "Ge", "Ge", "Ge", "Ge", "Ge", "Ge", "Ge", "Ge", "Ge", "Ge", "Ge", "Ge", "Ge", "Ge", "Ge", "Ge", "Ge", "Ge", "Ge", "Ge", "Ge", "Ge", "Ge", "Ge", "Ge", "Ge", "Ge", "Ge", "Ge", "Ge", "Ge", "Ge", "Ge", "Ge", "Ge", "Ge", "Ge", "Ge", "Ge", "Ge", "Ge", "Ge", "Ge", "Ge", "Ge", "Ge", "Ge", "Ge", "Ge", "Ge", "Ge", "Ge", "Ge", "Ge", "Ge", "Ge", "Ge", "Ge", "Ge", "Ge", "Ge", "Ge", "Ge", "Ge", "Ge", "Ge", "Ge", "Ge", "Ge", "Ge", "Ge", "Ge", "Ge", "Ge", "Ge", "Ge", "Ge", "Ge", "Ge", "Ge", "Ge", "Ge", "Ge", "Ge", "Ge", "Ge", "Ge", "Ge", "Ge", "Ge", "Ge", "Ge", "Al", "Al", "Al", "Cu", "Al", "Al", "Cu", "Al", "Al", "Al", "Al", "Cu", "Cu", "Cu", "Cu", "Cu", "Cu", "Cu", "Cu", "Al", "Al", "Cu", "Al", "Al", "Al", "Al", "Cu", "Al", "Al", "Al", "Al", "Cu", "Cu", "Cu", "Cu", "Cu", "Cu", "Cu", "Cu", "Al", "Al", "Al", "Al", "Al", "Al", "Cu", "Cu", "Al", "Al", "Al", "Al", "Cu", "Cu", "Cu", "Cu", "Cu", "Cu", "Cu", "Cu", "Al", "Al"], "cartesian_positions_angstrom": [[-6.099, -1.954, -15.977], [-6.232, -9.873, -15.963], [-2.093, -1.976, -15.952], [-9.9, -6.19, -15.902], [-4.072, -7.995, -15.878], [-8.268, -3.86, -15.86], [-3.898, -0.123, -15.857], [-8.079, -8.025, -15.825], [-9.817, -9.732, -15.493], [-3.845, -3.749, -15.496], [-4.115, -10.28, -14.754], [-6.162, -4.198, -14.634], [-6.152, -0.004, -14.523], [-4.294, -6.028, -14.481], [-8.089, -1.788, -14.417], [-6.059, -7.905, -14.34], [-1.974, 0.011, -14.355], [-7.974, -5.982, -14.305], [-2.308, -2.437, -13.545], [-2.184, -5.164, -13.444], [-5.843, -2.12, -13.274], [-8.388, -8.235, -13.249], [-10.191, -9.989, -13.089], [-6.07, -9.96, -13.053], [-3.864, -8.11, -13.02], [-8.138, -11.964, -12.993], [-4.251, -3.969, -12.934], [-7.92, -3.916, -12.861], [-11.99, -11.911, -12.757], [-8.095, -6.162, -11.646], [-4.012, -6.004, -11.608], [-3.965, -2.018, -11.456], [-8.133, -10.009, -11.401], [-7.942, -1.937, -11.332], [-4.025, -9.934, -11.238], [-6.049, -6.04, -10.172], [-2.025, -6.024, -10.089], [-1.973, -2.011, -9.945], [-5.934, -1.994, -9.9], [-6.104, -10.008, -9.892], [-10.038, -10.007, -9.819], [-6.005, -4.082, -8.609], [-1.985, -4.056, -8.578], [-6.035, -7.947, -8.562], [-2.013, -0.008, -8.5], [-10.029, -7.942, -8.515], [-5.988, -0.008, -8.455], [-4.006, -4.046, -7.151], [-8.004, -4.026, -7.147], [-4.027, -8.004, -7.122], [-8.021, -7.985, -7.105], [0.003, -0.001, -7.084], [-3.993, 0.001, -7.049], [-8.023, -5.999, -5.674], [-8.025, -2.024, -5.688], [-4.014, -6.018, -5.679], [-4.012, -2.04, -5.685], [-8.022, -10.004, -5.675], [-4.016, -10.017, -5.685], [-6.02, -10.033, -4.257], [-6.02, -6.02, -4.257], [-10.033, -10.033, -4.257], [-2.007, -6.02, -4.257], [-2.007, -2.007, -4.257], [-6.02, -2.007, -4.257], [-6.02, -8.027, -2.838], [-6.02, -4.013, -2.838], [-10.033, -8.027, -2.838], [-2.007, -4.013, -2.838], [-2.007, 0.0, -2.838], [-6.02, 0.0, -2.838], [-4.013, -12.04, -1.419], [-4.013, -8.027, -1.419], [-8.027, -12.04, -1.419], [-8.027, -8.027, -1.419], [-8.027, -4.013, -1.419], [-4.013, -4.013, -1.419], [-4.013, -10.033, 0.0], [-4.013, -6.02, 0.0], [-8.027, -10.033, 0.0], [-8.027, -6.02, 0.0], [-8.027, -2.007, 0.0], [-4.013, -2.007, 0.0], [-6.02, -2.007, 1.419], [-10.033, -10.033, 1.419], [-2.007, -2.007, 1.419], [-6.02, -10.033, 1.419], [-6.02, -6.02, 1.419], [-2.007, -6.02, 1.419], [-6.02, 0.0, 2.838], [-10.033, -8.027, 2.838], [-2.007, 0.0, 2.838], [-6.02, -8.027, 2.838], [-6.02, -4.013, 2.838], [-2.007, -4.013, 2.838], [-4.013, -4.013, 4.257], [-8.027, -12.04, 4.257], [-8.027, -4.013, 4.257], [-4.013, -12.04, 4.257], [-4.013, -8.027, 4.257], [-8.027, -8.027, 4.257], [-4.026, -2.015, 5.659], [-8.029, -10.015, 5.69], [-8.027, -2.01, 5.682], [-4.014, -10.03, 5.693], [-4.018, -6.027, 5.676], [-8.031, -6.023, 5.693], [-2.033, -2.036, 7.075], [-6.01, -2.026, 7.103], [-6.024, -9.994, 7.126], [-10.052, -6.046, 7.114], [-6.012, -6.019, 7.116], [-10.033, -10.024, 7.131], [-2.078, -0.014, 8.457], [-2.057, -4.038, 8.512], [-5.964, -0.018, 8.52], [-6.0, -4.022, 8.548], [-5.99, -7.986, 8.598], [-10.034, -8.026, 8.594], [-0.04, -0.051, 9.769], [-8.06, -4.053, 9.886], [-8.01, -8.044, 10.003], [-4.012, -3.95, 10.023], [-3.985, -0.048, 10.027], [-3.996, -7.924, 10.087], [-8.132, -2.01, 11.254], [-4.072, -10.182, 11.296], [-8.089, -6.004, 11.455], [-7.935, -10.069, 11.486], [-3.99, -2.008, 11.583], [-3.942, -5.793, 11.664], [-6.186, -2.029, 12.784], [-4.128, -8.134, 12.861], [-10.085, -10.094, 12.88], [-5.951, -9.919, 12.962], [-6.147, -5.744, 13.016], [-1.903, -2.271, 13.069], [-8.003, -3.909, 13.1], [-7.956, -8.058, 13.212], [-9.87, -5.627, 13.254], [-4.441, -11.92, 13.302], [-7.54, -11.737, 13.577], [-4.13, -2.0, 14.302], [-4.075, -6.083, 14.331], [-6.084, -0.051, 14.356], [-10.145, -8.025, 14.351], [-5.935, -7.921, 14.553], [-6.012, -3.749, 14.625], [-7.913, -1.906, 14.687], [-3.98, -9.783, 14.753], [-6.31, -10.214, 15.534], [-8.378, -4.192, 15.507], [-2.07, -5.93, 15.821], [-2.231, -1.77, 15.865], [-3.899, -4.066, 15.853], [-6.1, -5.932, 15.865], [-9.878, -10.12, 15.912], [-8.07, -11.968, 15.944], [-8.288, -7.81, 15.944], [-4.017, -11.979, 16.021], [-5.767, -1.7, 16.286], [-3.777, -7.695, 16.282], [-6.135, -8.136, 17.147], [-8.158, -2.148, 17.221], [-4.218, -9.99, 17.288], [-6.242, -3.972, 17.235], [-2.002, -3.926, 17.408], [-7.988, -9.945, 17.451], [-8.107, -5.755, 17.482], [-6.081, -11.795, 17.518], [-4.419, -0.22, 18.377], [-2.406, -6.228, 18.328], [-10.314, -9.831, 18.736], [-4.299, -3.814, 18.704], [-2.142, -1.964, 18.762], [-8.147, -7.966, 18.765], [-4.133, -7.962, 18.73], [-6.151, -1.97, 18.784], [-5.984, -6.108, 18.749], [-7.997, -0.107, 18.824], [-7.877, -3.705, 19.187], [-5.885, -9.717, 19.127], [-8.217, -10.194, 20.011], [-2.2, -4.171, 20.034], [-6.302, -12.039, 20.102], [-8.321, -6.0, 20.091], [-4.056, -5.939, 20.23], [-10.078, -11.996, 20.29], [-10.168, -7.776, 20.35], [-4.143, -1.793, 20.34], [-6.485, -2.248, 21.272], [-4.523, -8.252, 21.152]]}, "structure_relaxed_in_r2scan": {"lattice_angstrom": [[-8.027, 0.0, 0.0], [-4.013, -12.04, 0.0], [-0.106, 4.028, 37.54]], "species": ["Al", "Al", "Cu", "Al", "Al", "Al", "Al", "Cu", "Al", "Al", "Cu", "Cu", "Cu", "Cu", "Cu", "Cu", "Cu", "Cu", "Al", "Al", "Al", "Al", "Cu", "Al", "Al", "Al", "Cu", "Al", "Al", "Ge", "Ge", "Ge", "Ge", "Ge", "Ge", "Ge", "Ge", "Ge", "Ge", "Ge", "Ge", "Ge", "Ge", "Ge", "Ge", "Ge", "Ge", "Ge", "Ge", "Ge", "Ge", "Ge", "Ge", "Ge", "Ge", "Ge", "Ge", "Ge", "Ge", "Ge", "Ge", "Ge", "Ge", "Ge", "Ge", "Ge", "Ge", "Ge", "Ge", "Ge", "Ge", "Ge", "Ge", "Ge", "Ge", "Ge", "Ge", "Ge", "Ge", "Ge", "Ge", "Ge", "Ge", "Ge", "Ge", "Ge", "Ge", "Ge", "Ge", "Ge", "Ge", "Ge", "Ge", "Ge", "Ge", "Ge", "Ge", "Ge", "Ge", "Ge", "Ge", "Ge", "Ge", "Ge", "Ge", "Ge", "Ge", "Ge", "Ge", "Ge", "Ge", "Ge", "Ge", "Ge", "Ge", "Ge", "Ge", "Ge", "Ge", "Ge", "Ge", "Ge", "Ge", "Ge", "Ge", "Ge", "Ge", "Ge", "Ge", "Ge", "Ge", "Al", "Al", "Al", "Cu", "Al", "Al", "Cu", "Al", "Al", "Al", "Al", "Cu", "Cu", "Cu", "Cu", "Cu", "Cu", "Cu", "Cu", "Al", "Al", "Cu", "Al", "Al", "Al", "Al", "Cu", "Al", "Al", "Al", "Al", "Cu", "Cu", "Cu", "Cu", "Cu", "Cu", "Cu", "Cu", "Al", "Al", "Al", "Al", "Al", "Al", "Cu", "Cu", "Al", "Al", "Al", "Al", "Cu", "Cu", "Cu", "Cu", "Cu", "Cu", "Cu", "Cu", "Al", "Al"], "cartesian_positions_angstrom": [[-6.113, -1.959, -16.004], [-6.222, -9.892, -15.991], [-2.114, -1.972, -15.994], [-9.919, -6.21, -15.898], [-4.071, -8.017, -15.868], [-8.282, -3.873, -15.869], [-3.919, -0.122, -15.866], [-8.081, -8.037, -15.834], [-9.812, -9.765, -15.519], [-3.873, -3.734, -15.497], [-4.101, -10.336, -14.777], [-6.173, -4.219, -14.621], [-6.133, -0.021, -14.52], [-4.293, -6.024, -14.506], [-8.11, -1.78, -14.545], [-6.075, -7.905, -14.353], [-1.98, 0.008, -14.363], [-7.998, -5.974, -14.304], [-2.287, -2.42, -13.578], [-2.207, -5.135, -13.459], [-5.897, -2.119, -13.284], [-8.385, -8.236, -13.272], [-10.191, -9.991, -13.134], [-6.058, -9.967, -13.079], [-3.88, -8.108, -13.036], [-8.126, -11.99, -13.006], [-4.241, -3.923, -12.952], [-7.971, -3.858, -12.878], [-11.985, -12.002, -12.774], [-8.091, -6.162, -11.655], [-4.014, -5.994, -11.606], [-3.982, -1.995, -11.445], [-8.174, -10.03, -11.428], [-7.892, -1.942, -11.236], [-3.983, -9.984, -11.278], [-6.048, -6.016, -10.161], [-2.03, -6.033, -10.095], [-1.975, -2.008, -9.942], [-5.908, -1.991, -9.828], [-6.096, -10.011, -9.929], [-10.036, -10.013, -9.784], [-5.998, -4.08, -8.574], [-1.986, -4.059, -8.585], [-6.04, -7.951, -8.588], [-2.016, -0.004, -8.515], [-10.029, -7.943, -8.511], [-5.979, -0.0, -8.417], [-3.993, -4.056, -7.137], [-8.013, -4.026, -7.139], [-4.032, -8.0, -7.125], [-8.018, -7.984, -7.106], [-0.006, 0.004, -7.083], [-3.979, 0.01, -7.036], [-8.024, -5.999, -5.674], [-8.029, -2.022, -5.69], [-4.014, -6.022, -5.675], [-4.01, -2.04, -5.687], [-8.017, -9.999, -5.674], [-4.019, -10.013, -5.69], [-6.02, -10.033, -4.257], [-6.02, -6.02, -4.257], [-10.033, -10.033, -4.257], [-2.007, -6.02, -4.257], [-2.007, -2.007, -4.257], [-6.02, -2.007, -4.257], [-6.02, -8.027, -2.838], [-6.02, -4.013, -2.838], [-10.033, -8.027, -2.838], [-2.007, -4.013, -2.838], [-2.007, 0.0, -2.838], [-6.02, 0.0, -2.838], [-4.013, -12.04, -1.419], [-4.013, -8.027, -1.419], [-8.027, -12.04, -1.419], [-8.027, -8.027, -1.419], [-8.027, -4.013, -1.419], [-4.013, -4.013, -1.419], [-4.013, -10.033, 0.0], [-4.013, -6.02, 0.0], [-8.027, -10.033, 0.0], [-8.027, -6.02, 0.0], [-8.027, -2.007, 0.0], [-4.013, -2.007, 0.0], [-6.02, -2.007, 1.419], [-10.033, -10.033, 1.419], [-2.007, -2.007, 1.419], [-6.02, -10.033, 1.419], [-6.02, -6.02, 1.419], [-2.007, -6.02, 1.419], [-6.02, 0.0, 2.838], [-10.033, -8.027, 2.838], [-2.007, 0.0, 2.838], [-6.02, -8.027, 2.838], [-6.02, -4.013, 2.838], [-2.007, -4.013, 2.838], [-4.013, -4.013, 4.257], [-8.027, -12.04, 4.257], [-8.027, -4.013, 4.257], [-4.013, -12.04, 4.257], [-4.013, -8.027, 4.257], [-8.027, -8.027, 4.257], [-4.028, -2.015, 5.658], [-8.03, -10.015, 5.69], [-8.03, -2.008, 5.683], [-4.013, -10.034, 5.691], [-4.021, -6.03, 5.665], [-8.031, -6.02, 5.683], [-2.037, -2.031, 7.074], [-6.012, -2.017, 7.104], [-6.023, -9.999, 7.12], [-10.057, -6.041, 7.089], [-6.012, -6.018, 7.1], [-10.034, -10.031, 7.13], [-2.083, -0.015, 8.462], [-2.062, -4.043, 8.494], [-5.978, -0.019, 8.531], [-6.011, -4.023, 8.529], [-5.999, -7.983, 8.578], [-10.03, -8.016, 8.561], [-0.052, -0.056, 9.78], [-8.07, -4.042, 9.846], [-8.018, -8.018, 9.984], [-4.021, -3.957, 10.002], [-3.994, -0.036, 10.03], [-3.991, -7.938, 10.048], [-8.154, -2.03, 11.261], [-4.064, -10.152, 11.291], [-8.076, -5.974, 11.452], [-7.941, -10.05, 11.481], [-4.002, -2.015, 11.577], [-3.923, -5.814, 11.64], [-6.205, -2.021, 12.774], [-4.145, -8.145, 12.893], [-10.097, -10.108, 12.863], [-5.956, -9.936, 12.954], [-6.123, -5.743, 13.003], [-1.904, -2.256, 13.069], [-8.022, -3.927, 13.142], [-7.954, -8.046, 13.201], [-9.872, -5.67, 13.236], [-4.456, -11.922, 13.347], [-7.538, -11.741, 13.579], [-4.152, -1.998, 14.31], [-4.064, -6.091, 14.356], [-6.075, -0.052, 14.358], [-10.145, -8.028, 14.344], [-5.96, -7.916, 14.559], [-6.02, -3.741, 14.611], [-7.904, -1.911, 14.723], [-3.993, -9.783, 14.775], [-6.311, -10.217, 15.534], [-8.369, -4.192, 15.536], [-2.064, -5.928, 15.827], [-2.215, -1.749, 15.852], [-3.905, -4.055, 15.867], [-6.105, -5.929, 15.868], [-9.88, -10.104, 15.916], [-8.078, -11.969, 15.941], [-8.3, -7.809, 15.964], [-3.987, -11.974, 16.056], [-5.778, -1.682, 16.313], [-3.766, -7.702, 16.286], [-6.12, -8.131, 17.142], [-8.147, -2.145, 17.251], [-4.204, -9.985, 17.301], [-6.226, -3.965, 17.235], [-2.007, -3.914, 17.404], [-7.996, -9.94, 17.449], [-8.114, -5.738, 17.495], [-6.09, -11.79, 17.505], [-4.408, -0.219, 18.391], [-2.388, -6.232, 18.34], [-10.302, -9.831, 18.759], [-4.29, -3.81, 18.72], [-2.133, -1.953, 18.782], [-8.131, -7.967, 18.779], [-4.118, -7.958, 18.721], [-6.146, -1.964, 18.816], [-5.982, -6.106, 18.768], [-7.996, -0.085, 18.845], [-7.861, -3.699, 19.204], [-5.882, -9.716, 19.121], [-8.189, -10.192, 20.025], [-2.167, -4.183, 20.055], [-6.278, -12.043, 20.142], [-8.278, -5.995, 20.1], [-4.042, -5.927, 20.224], [-10.059, -12.0, 20.307], [-10.165, -7.761, 20.357], [-4.126, -1.791, 20.346], [-6.45, -2.243, 21.303], [-4.526, -8.234, 21.115]]}}, {"contact_face": "(31-1)", "contact_strains_percent": [1.1, -0.5], "area_angstrom2": 96.6, "formula": "Al48Cu44Ge93", "electron_barrier_eV": 0.6, "hole_barrier_eV": 0.05, "interface_energy_J_per_m2": 1.04, "k_mesh": [4, 2, 1], "largest_force_eV_per_angstrom": 0.073, "relaxation_settled": true, "thickest_mixed_layer_angstrom": 0.0, "contact_atoms": 92, "contact_atoms_over_3.6_angstrom_from_the_semiconductors": 60, "structure_from_the_learned_potential": {"lattice_angstrom": [[-8.027, 0.0, 0.0], [-4.013, -12.04, 0.0], [2.294, 0.07, 35.627]], "species": ["Cu", "Cu", "Cu", "Cu", "Al", "Al", "Al", "Al", "Cu", "Cu", "Cu", "Al", "Al", "Cu", "Cu", "Cu", "Al", "Al", "Al", "Al", "Cu", "Cu", "Cu", "Cu", "Al", "Al", "Al", "Al", "Ge", "Ge", "Ge", "Ge", "Ge", "Ge", "Ge", "Ge", "Ge", "Ge", "Ge", "Ge", "Ge", "Ge", "Ge", "Ge", "Ge", "Ge", "Ge", "Ge", "Ge", "Ge", "Ge", "Ge", "Ge", "Ge", "Ge", "Ge", "Ge", "Ge", "Ge", "Ge", "Ge", "Ge", "Ge", "Ge", "Ge", "Ge", "Ge", "Ge", "Ge", "Ge", "Ge", "Ge", "Ge", "Ge", "Ge", "Ge", "Ge", "Ge", "Ge", "Ge", "Ge", "Ge", "Ge", "Ge", "Ge", "Ge", "Ge", "Ge", "Ge", "Ge", "Ge", "Ge", "Ge", "Ge", "Ge", "Ge", "Ge", "Ge", "Ge", "Ge", "Ge", "Ge", "Ge", "Ge", "Ge", "Ge", "Ge", "Ge", "Ge", "Ge", "Ge", "Ge", "Ge", "Ge", "Ge", "Ge", "Ge", "Ge", "Ge", "Ge", "Ge", "Al", "Al", "Al", "Al", "Cu", "Cu", "Cu", "Cu", "Al", "Al", "Al", "Al", "Cu", "Cu", "Al", "Cu", "Al", "Cu", "Cu", "Cu", "Al", "Al", "Al", "Al", "Cu", "Cu", "Cu", "Cu", "Al", "Al", "Al", "Al", "Cu", "Cu", "Al", "Al", "Cu", "Cu", "Cu", "Cu", "Al", "Al", "Al", "Al", "Cu", "Cu", "Cu", "Cu", "Al", "Al", "Al", "Al", "Cu", "Cu", "Al", "Al", "Cu", "Cu", "Cu", "Cu", "Al", "Al", "Al", "Al"], "cartesian_positions_angstrom": [[-8.035, -4.082, -15.873], [-10.03, -10.166, -15.872], [-6.237, -10.327, -15.83], [-4.242, -4.322, -15.785], [-3.974, -11.61, -15.547], [-1.973, -5.566, -15.536], [-4.353, -0.055, -15.51], [-6.407, -5.995, -15.447], [-4.043, -6.726, -14.834], [-2.047, -0.663, -14.671], [-6.069, -8.251, -14.387], [-10.098, -8.287, -14.389], [-8.073, -2.172, -14.362], [-4.066, -2.237, -14.257], [-8.137, -9.845, -14.15], [-6.145, -3.762, -14.011], [-8.341, -4.795, -13.512], [-10.198, -11.054, -13.489], [-5.829, -10.529, -13.362], [-3.781, -4.442, -13.266], [-2.139, -6.37, -13.035], [-6.003, -6.137, -13.011], [-3.922, -0.016, -12.976], [-0.134, -0.257, -12.899], [-7.958, -7.791, -12.757], [-4.23, -8.09, -12.705], [-5.811, -1.628, -12.517], [-2.295, -2.045, -12.511], [-7.946, -2.879, -11.763], [-7.998, -10.062, -11.506], [-3.998, -10.268, -11.454], [-4.03, -5.993, -11.3], [-8.039, -5.779, -11.194], [-5.287, -1.978, -10.016], [-2.719, -2.004, -10.001], [-9.99, -10.101, -10.003], [-6.015, -10.085, -9.981], [-2.058, -5.999, -9.83], [-5.987, -5.935, -9.82], [-2.058, -0.065, -8.588], [-5.935, -0.063, -8.58], [-6.013, -8.054, -8.543], [-10.034, -8.086, -8.539], [-2.084, -3.916, -8.525], [-5.947, -3.869, -8.518], [-8.015, -0.055, -7.208], [-8.031, -3.936, -7.173], [-8.023, -8.027, -7.113], [-4.012, -8.059, -7.106], [-8.01, -12.003, -7.077], [-4.014, -4.021, -7.029], [-8.026, -5.975, -5.723], [-8.027, -1.989, -5.69], [-4.013, -6.051, -5.667], [-4.011, -1.984, -5.66], [-8.024, -10.01, -5.663], [-4.014, -10.09, -5.714], [-6.02, -10.033, -4.257], [-6.02, -6.02, -4.257], [-10.033, -10.033, -4.257], [-2.007, -6.02, -4.257], [-2.007, -2.007, -4.257], [-6.02, -2.007, -4.257], [-6.02, -8.027, -2.838], [-6.02, -4.013, -2.838], [-10.033, -8.027, -2.838], [-2.007, -4.013, -2.838], [-2.007, 0.0, -2.838], [-6.02, 0.0, -2.838], [-4.013, -12.04, -1.419], [-4.013, -8.027, -1.419], [-8.027, -12.04, -1.419], [-8.027, -8.027, -1.419], [-8.027, -4.013, -1.419], [-4.013, -4.013, -1.419], [-4.013, -10.033, 0.0], [-4.013, -6.02, 0.0], [-8.027, -10.033, 0.0], [-8.027, -6.02, 0.0], [-8.027, -2.007, 0.0], [-4.013, -2.007, 0.0], [-6.02, -2.007, 1.419], [-10.033, -10.033, 1.419], [-2.007, -2.007, 1.419], [-6.02, -10.033, 1.419], [-6.02, -6.02, 1.419], [-2.007, -6.02, 1.419], [-6.02, 0.0, 2.838], [-10.033, -8.027, 2.838], [-2.007, 0.0, 2.838], [-6.02, -8.027, 2.838], [-6.02, -4.013, 2.838], [-2.007, -4.013, 2.838], [-4.013, -4.013, 4.257], [-8.027, -12.04, 4.257], [-8.027, -4.013, 4.257], [-4.013, -12.04, 4.257], [-4.013, -8.027, 4.257], [-8.027, -8.027, 4.257], [-4.023, -2.034, 5.678], [-8.034, -10.02, 5.681], [-8.036, -2.009, 5.67], [-4.003, -10.032, 5.663], [-4.008, -5.987, 5.729], [-8.03, -6.04, 5.703], [-6.01, -9.99, 7.074], [-6.036, -2.053, 7.091], [-2.015, -2.078, 7.092], [-10.043, -9.948, 7.108], [-6.044, -5.971, 7.166], [-10.007, -5.993, 7.191], [-10.092, -12.027, 8.405], [-2.034, -0.01, 8.396], [-5.734, -8.017, 8.497], [-10.31, -8.002, 8.613], [-6.334, -3.964, 8.659], [-1.677, -3.987, 8.676], [-4.026, -4.383, 9.554], [-4.063, -0.02, 9.834], [-8.073, -0.266, 9.859], [-7.994, -7.676, 9.884], [-8.136, -2.713, 10.81], [-5.635, -8.353, 10.931], [-3.866, -2.229, 11.0], [-10.282, -8.696, 11.053], [-5.994, -3.966, 11.18], [-2.067, -4.171, 11.191], [-7.95, -9.998, 11.22], [-4.12, -10.323, 11.358], [-7.889, -5.544, 11.486], [-4.31, -5.896, 11.55], [-6.243, -11.782, 11.676], [-9.904, -11.359, 11.793], [-7.976, -0.542, 12.398], [-10.011, -6.494, 12.407], [-8.023, -8.094, 12.641], [-1.992, -2.068, 12.639], [-6.051, -2.085, 12.655], [-4.013, -8.073, 12.681], [-6.049, -9.652, 13.033], [-4.042, -3.634, 13.043], [-1.669, -4.299, 13.698], [-6.152, -4.764, 13.7], [-3.722, -10.293, 13.839], [-8.137, -10.746, 13.847], [-1.848, -0.004, 14.124], [-3.87, -5.991, 14.1], [-8.073, -6.214, 14.095], [-6.083, -0.187, 14.156], [-3.793, -1.472, 14.403], [-5.792, -7.48, 14.453], [-10.265, -7.906, 14.465], [-8.274, -1.91, 14.459], [-5.909, -2.56, 15.16], [-7.908, -8.564, 15.187], [-5.95, -10.136, 15.55], [-3.929, -4.106, 15.535], [-7.94, -4.124, 15.504], [-9.952, -10.131, 15.548], [-1.949, -5.674, 15.839], [-3.97, -11.71, 15.902], [-5.624, -0.323, 16.62], [-7.637, -6.338, 16.598], [-4.079, -6.746, 16.622], [-2.074, -0.757, 16.64], [-7.811, -2.034, 16.945], [-9.809, -8.042, 16.947], [-6.015, -8.226, 16.977], [-4.011, -2.219, 16.977], [-1.714, -3.504, 17.278], [-3.724, -9.509, 17.258], [-8.187, -9.947, 17.298], [-6.185, -3.918, 17.284], [-3.841, -4.566, 18.049], [-5.83, -10.602, 18.03], [-7.871, -0.133, 18.388], [-9.91, -6.132, 18.349], [-5.875, -6.13, 18.377], [-3.855, -0.141, 18.382], [-7.916, -7.696, 18.74], [-5.907, -1.69, 18.735], [-3.534, -2.344, 19.489], [-5.54, -8.337, 19.453], [-10.031, -8.806, 19.456], [-8.055, -2.747, 19.492]]}, "structure_relaxed_in_r2scan": {"lattice_angstrom": [[-8.027, 0.0, 0.0], [-4.013, -12.04, 0.0], [2.299, 0.065, 35.569]], "species": ["Cu", "Cu", "Cu", "Cu", "Al", "Al", "Al", "Al", "Cu", "Cu", "Cu", "Al", "Al", "Cu", "Cu", "Cu", "Al", "Al", "Al", "Al", "Cu", "Cu", "Cu", "Cu", "Al", "Al", "Al", "Al", "Ge", "Ge", "Ge", "Ge", "Ge", "Ge", "Ge", "Ge", "Ge", "Ge", "Ge", "Ge", "Ge", "Ge", "Ge", "Ge", "Ge", "Ge", "Ge", "Ge", "Ge", "Ge", "Ge", "Ge", "Ge", "Ge", "Ge", "Ge", "Ge", "Ge", "Ge", "Ge", "Ge", "Ge", "Ge", "Ge", "Ge", "Ge", "Ge", "Ge", "Ge", "Ge", "Ge", "Ge", "Ge", "Ge", "Ge", "Ge", "Ge", "Ge", "Ge", "Ge", "Ge", "Ge", "Ge", "Ge", "Ge", "Ge", "Ge", "Ge", "Ge", "Ge", "Ge", "Ge", "Ge", "Ge", "Ge", "Ge", "Ge", "Ge", "Ge", "Ge", "Ge", "Ge", "Ge", "Ge", "Ge", "Ge", "Ge", "Ge", "Ge", "Ge", "Ge", "Ge", "Ge", "Ge", "Ge", "Ge", "Ge", "Ge", "Ge", "Ge", "Ge", "Al", "Al", "Al", "Al", "Cu", "Cu", "Cu", "Cu", "Al", "Al", "Al", "Al", "Cu", "Cu", "Al", "Cu", "Al", "Cu", "Cu", "Cu", "Al", "Al", "Al", "Al", "Cu", "Cu", "Cu", "Cu", "Al", "Al", "Al", "Al", "Cu", "Cu", "Al", "Al", "Cu", "Cu", "Cu", "Cu", "Al", "Al", "Al", "Al", "Cu", "Cu", "Cu", "Cu", "Al", "Al", "Al", "Al", "Cu", "Cu", "Al", "Al", "Cu", "Cu", "Cu", "Cu", "Al", "Al", "Al", "Al"], "cartesian_positions_angstrom": [[-8.033, -4.08, -15.791], [-10.049, -10.16, -15.851], [-6.24, -10.32, -15.826], [-4.227, -4.322, -15.76], [-3.993, -11.588, -15.521], [-1.94, -5.559, -15.441], [-4.347, -0.052, -15.521], [-6.409, -5.99, -15.416], [-4.042, -6.732, -14.814], [-2.046, -0.679, -14.68], [-6.059, -8.254, -14.391], [-10.097, -8.285, -14.366], [-8.023, -2.143, -14.311], [-4.064, -2.221, -14.289], [-8.137, -9.863, -14.154], [-6.103, -3.767, -14.03], [-8.356, -4.622, -13.332], [-10.204, -11.081, -13.508], [-5.821, -10.541, -13.379], [-3.762, -4.423, -13.261], [-2.099, -6.338, -13.018], [-5.996, -6.125, -13.003], [-3.93, -0.022, -12.994], [-0.144, -0.255, -12.853], [-7.926, -7.868, -12.769], [-4.239, -8.122, -12.695], [-5.778, -1.653, -12.515], [-2.338, -2.021, -12.527], [-8.019, -2.594, -11.611], [-7.998, -10.112, -11.494], [-3.985, -10.283, -11.428], [-4.052, -6.011, -11.302], [-8.06, -5.932, -11.225], [-5.294, -1.991, -10.009], [-2.725, -2.009, -9.99], [-9.981, -10.119, -9.978], [-6.016, -10.098, -9.965], [-2.063, -6.014, -9.831], [-6.022, -5.952, -9.816], [-2.06, -0.079, -8.566], [-5.947, -0.083, -8.56], [-6.019, -8.065, -8.542], [-10.042, -8.096, -8.538], [-2.076, -3.928, -8.536], [-5.968, -3.883, -8.527], [-8.02, -0.058, -7.187], [-8.036, -3.946, -7.164], [-8.029, -8.036, -7.111], [-4.017, -8.065, -7.101], [-8.019, -12.012, -7.066], [-4.019, -4.022, -7.043], [-8.028, -5.988, -5.726], [-8.029, -1.998, -5.682], [-4.014, -6.049, -5.672], [-4.012, -1.995, -5.662], [-8.025, -10.017, -5.66], [-4.015, -10.087, -5.712], [-6.02, -10.033, -4.257], [-6.02, -6.02, -4.257], [-10.033, -10.033, -4.257], [-2.007, -6.02, -4.257], [-2.007, -2.007, -4.257], [-6.02, -2.007, -4.257], [-6.02, -8.027, -2.838], [-6.02, -4.013, -2.838], [-10.033, -8.027, -2.838], [-2.007, -4.013, -2.838], [-2.007, 0.0, -2.838], [-6.02, 0.0, -2.838], [-4.013, -12.04, -1.419], [-4.013, -8.027, -1.419], [-8.027, -12.04, -1.419], [-8.027, -8.027, -1.419], [-8.027, -4.013, -1.419], [-4.013, -4.013, -1.419], [-4.013, -10.033, 0.0], [-4.013, -6.02, 0.0], [-8.027, -10.033, 0.0], [-8.027, -6.02, 0.0], [-8.027, -2.007, 0.0], [-4.013, -2.007, 0.0], [-6.02, -2.007, 1.419], [-10.033, -10.033, 1.419], [-2.007, -2.007, 1.419], [-6.02, -10.033, 1.419], [-6.02, -6.02, 1.419], [-2.007, -6.02, 1.419], [-6.02, 0.0, 2.838], [-10.033, -8.027, 2.838], [-2.007, 0.0, 2.838], [-6.02, -8.027, 2.838], [-6.02, -4.013, 2.838], [-2.007, -4.013, 2.838], [-4.013, -4.013, 4.257], [-8.027, -12.04, 4.257], [-8.027, -4.013, 4.257], [-4.013, -12.04, 4.257], [-4.013, -8.027, 4.257], [-8.027, -8.027, 4.257], [-4.017, -2.037, 5.688], [-8.046, -10.005, 5.7], [-8.035, -2.008, 5.663], [-4.03, -10.052, 5.625], [-4.014, -5.968, 5.722], [-8.037, -6.054, 5.723], [-5.996, -9.96, 7.08], [-6.042, -2.06, 7.1], [-1.999, -2.096, 7.109], [-10.102, -9.928, 7.08], [-6.034, -5.99, 7.19], [-10.035, -6.026, 7.207], [-10.125, -12.008, 8.37], [-2.033, -0.003, 8.371], [-5.341, -8.016, 8.464], [-10.748, -8.03, 8.537], [-6.458, -3.96, 8.678], [-1.504, -4.01, 8.683], [-4.004, -4.437, 9.498], [-4.084, -0.009, 9.807], [-8.08, -0.249, 9.851], [-8.03, -7.606, 9.932], [-8.116, -2.664, 10.879], [-5.713, -8.334, 10.927], [-3.809, -2.22, 10.93], [-10.278, -8.657, 10.957], [-5.949, -3.964, 11.147], [-2.048, -4.163, 11.151], [-7.942, -9.995, 11.216], [-4.122, -10.292, 11.353], [-7.843, -5.513, 11.553], [-4.288, -5.906, 11.54], [-6.234, -11.755, 11.669], [-9.914, -11.275, 11.802], [-7.958, -0.523, 12.391], [-9.989, -6.516, 12.354], [-8.012, -8.074, 12.62], [-1.98, -2.059, 12.63], [-6.016, -2.074, 12.638], [-4.005, -8.075, 12.652], [-6.021, -9.637, 13.037], [-3.996, -3.62, 12.966], [-1.655, -4.313, 13.652], [-6.115, -4.752, 13.675], [-3.714, -10.274, 13.829], [-8.105, -10.744, 13.821], [-1.835, -0.001, 14.103], [-3.844, -5.982, 14.064], [-8.05, -6.194, 14.093], [-6.048, -0.172, 14.121], [-3.783, -1.466, 14.389], [-5.766, -7.463, 14.435], [-10.267, -7.887, 14.446], [-8.258, -1.902, 14.432], [-5.918, -2.563, 15.148], [-7.901, -8.554, 15.145], [-5.937, -10.133, 15.539], [-3.918, -4.105, 15.503], [-7.926, -4.113, 15.484], [-9.933, -10.119, 15.518], [-1.917, -5.652, 15.805], [-3.932, -11.707, 15.869], [-5.613, -0.317, 16.591], [-7.626, -6.331, 16.575], [-4.049, -6.738, 16.597], [-2.054, -0.755, 16.602], [-7.814, -2.048, 16.927], [-9.802, -8.037, 16.916], [-5.993, -8.206, 16.944], [-3.997, -2.218, 16.934], [-1.721, -3.507, 17.262], [-3.725, -9.496, 17.229], [-8.179, -9.936, 17.263], [-6.18, -3.905, 17.287], [-3.858, -4.574, 18.046], [-5.848, -10.599, 17.997], [-7.858, -0.124, 18.335], [-9.89, -6.119, 18.313], [-5.869, -6.118, 18.341], [-3.858, -0.139, 18.345], [-7.892, -7.673, 18.722], [-5.888, -1.682, 18.714], [-3.518, -2.361, 19.422], [-5.533, -8.328, 19.416], [-10.025, -8.8, 19.406], [-8.033, -2.767, 19.452]]}}], "notes_on_the_results": {"notes": ["the search could add or remove atoms at the chemical potentials given, as if from a reservoir, and the interface energy includes what that gained; had the two crystals been their only source, with pure elements left over, the same cells would give 1.12 J/m², or less if those elements reacted in turn"]}, "run_times": ["structure search with the learned potential PET-MAD, 8 runs (139 to 204 atoms): 797 to 1,623 s each on 16 vCPUs (AMD EPYC).", "r²SCAN relaxation in our DFT code, 4 runs (185 to 204 atoms): 256 to 380 s each on 16 vCPUs (AMD EPYC, Intel Xeon).", "r²SCAN single point in our DFT code (188 atoms): 284 s on 60 vCPUs (AMD EPYC).", "r²SCAN single point in our DFT code, 3 runs (185 to 204 atoms): 120 to 153 s each on 60 vCPUs (AMD EPYC, Intel Xeon)."]}